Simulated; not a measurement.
{"material": "amorphous Hf₅₅Ta₃₄Y₁₁ oxide", "family": "amorphous high-κ oxides", "design": {"base": "Hf", "second": "Ta", "second_percent": 34, "third": "Y", "third_percent": 11, "fourth": null, "fourth_percent": 0, "nitrogen": 0}, "nominal_atomic_percent": {"Hf": 17.66, "O": 67.9, "Ta": 10.91, "Y": 3.53}, "method": "One cell of this glass, which learned potentials quenched from the melt and DFT then relaxed. One cell's values scatter about the glass's. Springs kept the hot anions from pairing. So fast a quench leaves more disorder than a real glass has, and the composition may really crystallise or unmix. VASP then calculated the cells in r²SCAN+rVV10 at one k-point, without spin. A learned potential proposes how the ions follow a strain or a field, and directions in which it slides are pinned. That can leave one cell's modulus a fifth too high. The moduli are Voigt's averages, an upper bound. Neighbours are counted within 1.32 times the cation's usual distance to its three nearest anions, and their means are over the cations. The mean bond length averages each kind of bond's median. The formation energy is from the elements' crystals and molecules, with no correction. The electrons' responses are plain r²SCAN's. The spectrum is of independent electrons on a finer mesh, with the empty bands raised by HSE06's shift. Tauc's line is fitted where α is 30,000 to 200,000 per cm, and no gap is given where it ends well below the cells' lowest transitions. The index is at 633 nm, from ε∞ in a finite field, with that spectrum's dispersion.", "check_against_measurements": {"summary": "Against measurements on dense films and bulk glasses of oxides and oxynitrides, this method's mean error, and its root-mean-square error in a change, were: density 1% low and 5% (45 cases); Young's modulus 18% low and 21% (29 cases); index 1% high and 3% (34 cases); dielectric constant κ 3% low and 37% (76 cases); Tauc gap 13% low and 23% (31 cases, and 1 with no value). Over amorphous materials of all sorts, they were 1% high and 2% for 50 bond lengths, and 1% high and 13% for 53 coordination numbers. No formation energy or thermal conductivity was compared.", "properties": {"density": {"bar": "met", "least_change_taken_as_resolved": "12%"}, "Young's modulus": {"bar": "missed, with an error in a change of 21% (23% among films), against a bar of 11% and 64% for predicting no change", "least_change_taken_as_resolved": "26%"}, "refractive index": {"bar": "missed, with an error in a change of 4.1% among films, against a bar of 3.5% and 19% for predicting no change", "least_change_taken_as_resolved": "7%"}, "dielectric constant κ": {"bar": "missed, with an error in a change of 37% (45% among films), against a bar of 15% and 90% for predicting no change", "least_change_taken_as_resolved": "57%"}, "Tauc gap": {"bar": "missed, with an error in a change of 23%, against a bar of 9% and 39% for predicting no change", "least_change_taken_as_resolved": "26%"}, "mean bond length": {"bar": "missed, with an error in a change of 2.7% among films, against a bar of 2% and 22% for predicting no change", "least_change_taken_as_resolved": "4%"}, "mean coordination number": {"bar": "missed, with an error in a change of 13% (15% among films), against a bar of 10% and 69% for predicting no change", "least_change_taken_as_resolved": "17%"}}}, "atoms_in_the_cell": {"Hf": 17, "O": 65, "Ta": 10, "Y": 4}, "density_g_per_cm3": 8.672, "youngs_modulus_gpa": 126.068, "mean_coordination": 6.387, "mean_bond_length_angstrom": 2.097, "formation_energy_ev_per_atom": -3.527, "static_dielectric_constant": 21.232, "refractive_index": 2.116, "tauc_gap_ev": 4.907, "bulk_modulus_gpa": 119.746, "shear_modulus_gpa": 47.59, "electronic_dielectric_constant": 4.328, "hse06_gap_between_levels_at_gamma_ev": 4.651, "failures": [], "structure_from_the_learned_potential": {"cubic_cell_side_angstrom": 10.652, "positions_angstrom": {"Hf": [[10.556, 2.164, 9.722], [5.885, 5.74, 9.345], [3.332, 0.209, 5.906], [3.653, 4.247, 0.937], [8.547, 4.759, 0.492], [0.974, 6.653, 2.079], [9.007, 0.416, 5.265], [0.958, 5.425, 9.595], [10.275, 8.059, 8.042], [3.574, 7.658, 3.985], [2.902, 7.473, 7.73], [6.264, 6.11, 6.119], [3.081, 2.19, 9.197], [3.869, 1.674, 2.764], [6.318, 2.107, 9.724], [8.165, 3.595, 3.885], [8.734, 8.021, 0.634]], "O": [[1.712, 9.653, 5.778], [4.506, 3.641, 2.617], [0.726, 0.247, 2.308], [2.753, 5.962, 3.044], [0.269, 1.119, 4.82], [1.968, 2.668, 2.98], [10.033, 0.156, 9.97], [6.558, 2.206, 3.89], [8.328, 1.916, 9.326], [5.29, 0.536, 6.383], [10.273, 2.68, 1.05], [6.234, 8.772, 7.563], [6.795, 1.733, 0.986], [7.703, 4.107, 2.095], [10.533, 8.399, 1.295], [9.981, 5.824, 1.33], [4.915, 6.366, 4.626], [4.527, 8.13, 2.254], [4.785, 6.355, 7.531], [3.745, 9.41, 7.665], [2.806, 0.227, 3.9], [4.648, 0.948, 9.154], [8.332, 7.488, 2.682], [7.762, 9.727, 1.367], [9.776, 9.893, 7.159], [4.461, 3.773, 9.663], [9.826, 4.174, 9.557], [6.347, 2.644, 7.657], [3.772, 9.471, 10.442], [1.926, 4.371, 5.563], [8.706, 8.821, 9.247], [7.278, 5.621, 7.785], [4.85, 5.858, 0.599], [5.752, 4.169, 5.634], [10.056, 1.801, 7.717], [2.654, 1.582, 7.229], [9.816, 9.295, 4.408], [8.139, 2.519, 5.748], [1.691, 8.32, 3.321], [7.536, 6.431, 10.638], [2.428, 6.992, 5.736], [10.179, 6.841, 9.655], [7.266, 7.85, 5.414], [1.499, 3.511, 8.855], [6.814, 10.612, 9.341], [10.647, 6.373, 4.01], [1.643, 1.135, 9.994], [7.011, 4.061, 9.863], [9.879, 7.21, 6.223], [5.272, 0.256, 2.575], [1.1, 6.32, 7.682], [2.181, 7.721, 0.819], [1.782, 5.008, 0.766], [7.317, 10.269, 4.335], [5.447, 7.849, 9.768], [4.138, 2.17, 4.932], [4.598, 9.113, 5.13], [3.518, 2.199, 0.768], [7.633, 0.206, 6.759], [2.934, 6.446, 9.435], [8.854, 1.356, 3.234], [8.013, 5.518, 4.76], [1.385, 8.717, 8.666], [10.216, 4.481, 6.547], [10.155, 3.547, 3.822]], "Ta": [[8.866, 7.254, 4.383], [7.127, 0.521, 2.361], [6.041, 2.275, 5.783], [8.688, 0.024, 8.591], [1.016, 9.916, 4.026], [5.13, 9.662, 8.978], [0.196, 2.123, 2.74], [0.698, 5.813, 5.806], [6.318, 9.543, 5.858], [4.03, 7.658, 0.553]], "Y": [[3.779, 4.47, 4.449], [0.876, 2.636, 6.378], [8.428, 3.675, 7.764], [1.287, 9.709, 0.081]]}}, "structure_relaxed_by_dft": {"cubic_cell_side_angstrom": 10.611, "positions_angstrom": {"Hf": [[10.508, 2.211, 9.75], [5.803, 5.674, 9.313], [3.244, 0.201, 5.967], [3.603, 4.325, 1.139], [8.46, 4.676, 0.559], [0.954, 6.627, 2.041], [8.923, 0.431, 5.117], [0.93, 5.431, 9.524], [10.239, 8.097, 7.965], [3.642, 7.555, 3.901], [2.946, 7.386, 7.652], [6.36, 6.04, 6.075], [3.057, 2.266, 9.229], [3.855, 1.666, 2.792], [6.252, 2.117, 9.733], [7.986, 3.679, 4.013], [8.739, 7.897, 0.566]], "O": [[1.637, 9.601, 5.769], [4.543, 3.597, 2.746], [0.771, 0.27, 2.278], [2.86, 5.832, 2.914], [0.246, 1.108, 4.764], [1.935, 2.695, 2.96], [9.968, 0.202, 9.973], [6.64, 1.992, 3.977], [8.277, 1.969, 9.308], [5.18, 0.416, 6.515], [10.1, 2.747, 1.089], [6.258, 8.733, 7.501], [6.808, 1.71, 0.984], [7.587, 4.12, 2.188], [10.509, 8.373, 1.325], [9.876, 5.875, 1.273], [4.974, 6.294, 4.623], [4.563, 8.112, 2.212], [4.754, 6.221, 7.442], [3.7, 9.324, 7.609], [2.791, 0.268, 3.941], [4.58, 0.969, 9.144], [8.279, 7.446, 2.634], [7.688, 9.615, 1.266], [9.538, 9.884, 7.008], [4.412, 3.82, 9.667], [9.769, 4.209, 9.543], [6.282, 2.688, 7.661], [3.785, 9.477, 10.378], [1.889, 4.3, 5.499], [8.707, 8.849, 9.202], [7.259, 5.613, 7.805], [4.818, 5.856, 0.614], [6.076, 4.069, 5.462], [10.028, 1.721, 7.783], [2.574, 1.591, 7.253], [9.813, 9.217, 4.316], [8.3, 2.505, 5.765], [1.763, 8.255, 3.308], [7.48, 6.364, 10.598], [2.47, 6.887, 5.65], [10.133, 6.877, 9.58], [7.275, 7.806, 5.419], [1.446, 3.522, 8.806], [6.786, 0.034, 9.2], [0.02, 6.351, 3.954], [1.632, 1.209, 10.078], [6.962, 4.037, 9.858], [9.904, 7.213, 6.166], [5.22, 0.247, 2.522], [1.133, 6.327, 7.635], [2.175, 7.714, 0.81], [1.709, 5.007, 0.741], [7.301, 10.039, 4.215], [5.394, 7.813, 9.636], [4.213, 2.126, 5.036], [4.534, 9.059, 5.065], [3.537, 2.284, 0.825], [7.432, 0.407, 6.531], [2.932, 6.46, 9.404], [8.859, 1.176, 3.12], [8.077, 5.574, 4.799], [1.363, 8.747, 8.609], [10.189, 4.503, 6.585], [9.999, 3.52, 3.834]], "Ta": [[8.876, 7.343, 4.325], [7.105, 0.425, 2.315], [6.121, 2.072, 5.866], [8.677, 0.105, 8.559], [1.048, 9.865, 3.964], [5.113, 9.657, 8.877], [0.145, 2.142, 2.759], [0.713, 5.796, 5.756], [6.256, 9.469, 5.776], [4.016, 7.665, 0.505]], "Y": [[3.855, 4.4, 4.592], [0.786, 2.622, 6.371], [8.398, 3.703, 7.769], [1.27, 9.7, 0.081]]}}, "run_times": ["melt and quench on the learned potential PET-MAD-S 1.6, 6 runs (96 to 100 atoms): 3,642 to 4,443 s each on 4 vCPUs (Intel Xeon).", "r²SCAN+rVV10 relaxation in VASP, 6 runs (96 to 100 atoms): 297 to 1,042 s each on 16 vCPUs (AMD EPYC, Intel Xeon).", "r²SCAN response to a field in VASP, 4 runs (96 to 100 atoms): 1,102 to 2,541 s each on 16 vCPUs (AMD EPYC, Intel Xeon).", "r²SCAN+rVV10 force constants in VASP, 4 runs (96 to 100 atoms): 473 to 845 s each on 16 vCPUs (AMD EPYC).", "r²SCAN+rVV10 elastic constants in VASP, 6 runs (96 to 100 atoms): 691 to 1,638 s each on 16 vCPUs (AMD EPYC, Intel Xeon).", "HSE06 levels in VASP, 4 runs (96 to 100 atoms): 211 to 488 s each on 16 vCPUs (AMD EPYC, Intel Xeon).", "r²SCAN optical spectrum in VASP, 4 runs (96 to 100 atoms): 559 to 860 s each on 16 vCPUs (AMD EPYC, Intel Xeon)."]}